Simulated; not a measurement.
{"formula": "Mg3P2", "space_group": "P-3m1", "property": "refractive index and optical absorption", "method": {"name": "r²SCAN by independent particles, moved to HSE06's gap, without excitons, local fields, phonons or spin–orbit coupling", "program": "dft", "known_error": "In our tests on 54 crystals with direct gaps over 1.2 eV, it missed the refractive index measured below the gap by 3% on average, while Abbe numbers were about a quarter too high, and absorption near the edge was often only half the measured."}, "notes": ["The onsets share the error of HSE06's gap. In our tests on 150 semiconductors to which it gave 1 to 4 eV, HSE06 missed the measured gap by 0.3 eV on average, and was up to about 1 eV too narrow in ionic ones.", "The remaining notes are on the crystal's structure and ground state.", "The gap in r²SCAN is typically 20 to 30% too narrow, by our tests."], "caution": "The crystal's structure or ground state is in some doubt; see the notes after the results.", "structure": {"cell": {"a": 4.143, "c": 6.539}, "sites": [["Mg", "1a", 0, 0, 0], ["Mg", "2d", "1/3", "2/3", 0.3554], ["P", "2d", "1/3", "2/3", 0.7645]], "relaxed_in": "r²SCAN", "starting_structure": "a calculated one from the Open Quantum Materials Database"}, "values": {"refractive_index_at_long_wavelengths": 2.85, "electronic_permittivity": 8.1, "refractive_index_at_589_nm": 3.15, "refractive_index_at_589_nm_by_polarisation": {"across c": 3.09, "along c": 3.27}, "birefringence_at_long_wavelengths": 0.104, "birefringence_at_589_nm": 0.185, "abbe_number": null, "onset_of_direct_absorption_at_1_per_μm_eV": 2.99, "onset_above_band_gap_eV": 1.13, "onset_of_direct_absorption_at_10_per_μm_eV": 3.19, "direct_absorption_at_589_nm_per_μm": 0, "efficiency_of_an_ideal_solar_cell_0.5_μm_thick_by_direct_absorption_percent": 4.2}, "ground_state": {"method": "r²SCAN", "program": "dft", "energy_above_hull_meV_per_atom": 38, "magnetic_order": "none"}, "notes_on_the_results": {"notes": ["Every transition is moved up by 0.08 eV, which makes the least direct gap 2.61 eV, as in HSE06. The band gap in HSE06 is 1.86 eV, and without phonons nothing is absorbed between the two.", "The transition across r²SCAN's least direct gap, at Γ, is allowed: its Kane energy 2|p|²/m is 4.22 eV, as a mean over polarisations (0.00 across c and 13 along c).", "Direct absorption that is under 1 per μm, but can still matter in a thick piece, begins at the least direct gap of 2.61 eV.", "Some polarisation reaches 1 per μm at 2.66 eV, and at 3.14 eV all of them do, a spread of 0.48 eV. By axis, it is first reached at 3.14 eV across c and 2.66 eV along c.", "Up to 10 eV, the mean ε₂, smoothed by 0.1 eV, has a peak of 23 at 4.4 eV.", "The mean index rises by 0.2957 from 656 to 486 nm, for an Abbe number of 7.3, which doesn't count, since the crystal absorbs at or near those wavelengths.", "Sunlight (AM1.5G) offers 18.1 mA/cm² above the band gap of 1.86 eV, of which a film 500 nm thick on a mirror, with no reflection at its front, absorbs 3.0 by direct transitions. With only the radiative loss of a perfect absorber with that gap, a film's efficiency would be 4.2%. With so indirect a gap a real film also absorbs with a phonon's help, as silicon does, and could be far more efficient.", "The remaining notes are on the crystal's structure and ground state.", "The crystal lies 38 meV per atom above another structure of this formula, a measured one (COD 1011360) in space group Ia-3."]}, "run_times": {"this_property": ["HSE06 single point with band energies (5 atoms, 144 k-points, bands at 1 k-point): 9 s on 16 vCPUs (Intel Xeon).", "r²SCAN single point with independent-particle optics (5 atoms, 240 k-points, 40 bands, k·p interpolation between the k-points): 11 s on 4 vCPUs (AMD EPYC).", "r²SCAN single point with independent-particle optics (5 atoms, 240 k-points, 1 k-point for the optics, 10 empty bands): 3 s on 4 vCPUs (AMD EPYC).", "Together these used 3.3 vCPU-minutes."]}}